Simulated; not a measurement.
{"formula": "RbNaS", "space_group": "P4/nmm", "property": "lattice thermal conductivity", "of": {"temperature_K": 300}, "method": {"name": "the phonons' Boltzmann equation with three-phonon, four-phonon and isotope scattering, and wave-like tunnelling between branches, on forces from r²SCAN+rVV10", "program": "The DFT code, phono3py 4.13 and FourPhonon 1.3, with our own scripts for the force constants", "known_error": "In our test of r²SCAN near 300 K on 44 crystals that are bonded in three dimensions, it lay typically 13% above single crystals' measured values and 50% above polycrystals', and one in ten was off by a factor of 2."}, "notes": ["The conductivity is a mean over directions, for the perfect lattice as it is at 0 K, whether or not that survives to this temperature.", "The force constants were fitted to the forces in 108 randomly displaced supercells, with Born charges found by perturbation theory with r²SCAN.", "The strongest bonds set the cubic forces' share, which says little of a loosely held atom.", "The carriers' medians are weighted by the heat that each mode carries, and that of the free path needn't be the product of the other two. These medians follow whichever modes still carry the heat, so more scattering can raise them.", "Branches are counted from the lowest at each wavevector.", "The phonons' mesh has 2,025 wavevectors, and a listed mode's share of the heat is that of all its equivalent wavevectors together. The modes nearest Γ also stand for the longer waves that the mesh misses, so their shares, and those of the lowest frequencies, depend on the mesh.", "Tunnelling between branches is in the conductivity, and is left out of the shares of the heat and of the medians.", "Wavevectors q are in the reciprocal axes of the conventional cell.", "The remaining notes are on the crystal's structure and ground state.", "The gap in r²SCAN+rVV10 is typically 20 to 30% too narrow, by our tests."], "caution": "The crystal's structure or ground state is in some doubt; see the notes after the results.", "values": {"conductivity_W_per_m_K": 2.0, "conductivity_by_axis_W_per_m_K": {"a": 2.2, "b": 2.2, "c": 1.6}, "isotopically_pure_conductivity_W_per_m_K": 2.0, "conductivity_in_100_nm_grains_W_per_m_K": 1.5, "conductivity_by_axis_within_one_100_nm_grain_W_per_m_K": {"a": 1.7, "b": 1.7, "c": 1.1}, "frequency_below_which_heat_is_carried_in_100_nm_grains_cm-1": {"50%": 47, "90%": 175}, "percent_of_heat_by_the_lowest_three_branches_in_100_nm_grains": 64, "lattice_thermal_diffusivity_mm2_per_s": 1.4, "isochoric_heat_capacity_MJ_per_m3_K": 1.45, "heat_carriers": {"median_free_path_nm": 26, "median_speed_km_per_s": 2.0, "median_lifetime_ps": 11, "percent_of_heat_capacity_that_carries_half_the_heat": 1.2}, "frequency_below_which_heat_is_carried_cm-1": {"50%": 39, "90%": 158}, "percent_of_heat_by_frequency_cm-1": {"0 to 20": 19, "20 to 40": 32, "40 to 60": 21, "60 to 80": 7, "80 to 100": 3, "100 to 120": 3, "120 to 140": 2, "140 to 160": 3, "160 to 180": 4, "180 to 200": 1, "over 200": 5}, "percent_of_heat_by_branch": {"1": 26, "2": 22, "3": 26, "4": 2, "5": 3, "6": 2, "7 to 18": 19}, "modes_that_carry_the_most_heat": [{"branch": 3, "at": "q = (1/15, 0, 0)", "equivalent_wavevectors": 4, "frequency_cm-1": 20, "speed_km_per_s": 4.0, "lifetime_ps": 55, "percent_of_heat": 4.2}, {"branch": 3, "at": "q = (1/15, 0, 1/9)", "equivalent_wavevectors": 8, "frequency_cm-1": 26, "speed_km_per_s": 3.8, "lifetime_ps": 28, "percent_of_heat": 3.4}, {"branch": 3, "at": "q = (0, 0, 1/9)", "equivalent_wavevectors": 2, "frequency_cm-1": 18, "speed_km_per_s": 3.6, "lifetime_ps": 92, "percent_of_heat": 3.1}, {"branch": 1, "at": "q = (1/15, 0, 1/9)", "equivalent_wavevectors": 8, "frequency_cm-1": 14, "speed_km_per_s": 2.0, "lifetime_ps": 88, "percent_of_heat": 3.0}, {"branch": 1, "at": "q = (1/15, 0, 0)", "equivalent_wavevectors": 4, "frequency_cm-1": 9, "speed_km_per_s": 2.1, "lifetime_ps": 97, "percent_of_heat": 2.0}, {"branch": 3, "at": "q = (1/15, 1/15, 1/9)", "equivalent_wavevectors": 8, "frequency_cm-1": 32, "speed_km_per_s": 3.7, "lifetime_ps": 19, "percent_of_heat": 2.0}, {"branch": 2, "at": "q = (1/15, 1/15, 1/9)", "equivalent_wavevectors": 8, "frequency_cm-1": 20, "speed_km_per_s": 2.4, "lifetime_ps": 36, "percent_of_heat": 1.6}, {"branch": 3, "at": "q = (2/15, 1/15, 1/9)", "equivalent_wavevectors": 16, "frequency_cm-1": 45, "speed_km_per_s": 3.4, "lifetime_ps": 9.7, "percent_of_heat": 1.4}], "heat_capacity_weighted_anharmonic_linewidth_percent_of_frequency": 3.4, "cubic_forces_at_classical_thermal_displacements_percent_of_harmonic": 24, "four_phonon_percent_of_heat_carrying_phonons_scattering": 12, "tunnelling_percent_of_conductivity": 5}, "structure": {"origin_choice": 2, "cell": {"a": 4.664, "c": 7.508}, "sites": [["Rb", "2c", 0.25, 0.25, 0.3509], ["Na", "2a", 0.75, 0.25, 0], ["S", "2c", 0.25, 0.25, 0.7943]], "relaxed_in": "r²SCAN+rVV10", "starting_structure": "a measured one from the Crystallography Open Database"}, "ground_state": {"method": "r²SCAN+rVV10", "program": "dft", "energy_above_hull_meV_per_atom": 0, "magnetic_order": "none"}, "notes_on_the_results": {"notes": ["The conductivity would be 13% higher without four-phonon scattering, and unchanged in the relaxation-time approximation.", "Our own correction for the longest sound waves, which phono3py's mesh samples poorly, gives 10% of the conductivity.", "The grains' walls are taken to scatter every phonon. The conductivity in grains includes 0.10 W/(m K) of tunnelling, which was calculated again with the walls' scattering added to the modes' widths. The values by axis within one grain include tunnelling.", "Tunnelling isn't calculated again for the mean values without four-phonon scattering and with one isotope of each element, but is held at 0.10 W/(m K).", "By the fitted force constants, the lowest optical mode at Γ is 67 cm⁻¹, moving the atoms mostly perpendicular to c, with 98% of its kinetic energy on Rb; and the lowest mode of the waves that double the cell, at Z, is 34 cm⁻¹, moving the atoms mostly perpendicular to c, with 49% of its kinetic energy on Rb, 29% on S and 22% on Na. Under 40 cm⁻¹ the fit can be off by tens of cm⁻¹, and can hide a weak instability. A mode can be low because its atoms are heavy, so these shares needn't show which atom is held most loosely.", "A separate calculation of its harmonic spectrum, by frozen waves, found no imaginary mode at its own wavevectors.", "The remaining notes are on the crystal's structure and ground state.", "Learned potentials relaxed some other structures of this formula and put them higher, and DFT didn't calculate them, so one may still be lower."]}, "run_times": {"this_property": ["Drawing of randomly displaced supercells: 1 s on 4 vCPUs (Intel Xeon).", "r²SCAN+rVV10 single point, 76 runs: from 4 s (24 atoms, 12 k-points) to 15 s (30 atoms, 3×3×3 k-mesh) on 16 vCPUs (AMD EPYC), summing to 9.2 min.", "r²SCAN+rVV10 single point, 36 runs: from 8 s (18 atoms, 12 k-points) to 15 s (18 atoms, 16 k-points) on 4 vCPUs (AMD EPYC), summing to 7.4 min.", "r²SCAN DFPT permittivity and Born charges with their ground state (6 atoms, 75 k-points, further k-points of its own for the field's response): 13 s on 4 vCPUs (AMD EPYC).", "phono3py and FourPhonon, phonon Boltzmann transport with three-phonon scattering and randomly sampled four-phonon processes, after a fit of force constants to given forces (6 atoms, 2,025 three-phonon q-points): 3.5 min on 16 vCPUs (Intel Xeon).", "Together these used 3.9 vCPU-hours."]}}